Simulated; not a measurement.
{"formula": "RbIO4", "space_group": "I4_1/a", "property": "Bader charges", "method": {"name": "r²SCAN, with Bader's analysis of the density", "program": "our DFT code", "known_error": "In our tests on over 100 crystals, our DFT code's and VASP's mean charges of an element differed by 0.01 e in the median, and by about 0.3 e at most, in perchlorates, where our DFT code's match a calculation with all the electrons."}, "notes": ["A Bader charge is not an oxidation state: in a salt it's usually smaller, and in an alloy it also counts how the atoms share the space.", "Our own script averages the atoms' charges, and gives any maximum of the density on a bond between two like atoms of a non-metal or metalloid to those atoms.", "The values leave out spin–orbit coupling.", "The remaining notes are on the crystal's structure and ground state.", "The gap in r²SCAN is typically 20 to 30% too narrow, by our tests."], "structure": {"origin_choice": 2, "cell": {"a": 5.954, "c": 12.894}, "sites": [["Rb", "4a", 0, 0.25, 0.125], ["I", "4b", 0, 0.25, 0.625], ["O", "16f", 0.1263, 0.0386, 0.7027]], "relaxed_in": "r²SCAN", "starting_structure": "a measured one from the Crystallography Open Database"}, "values": {"mean_charges_e": {"Rb": 0.91, "I": 3.39, "O": -1.08}, "mean_basin_volumes_Å3": {"Rb": 26.2, "I": 12.2, "O": 18.8}}, "ground_state": {"method": "r²SCAN", "program": "our DFT code", "energy_above_hull_meV_per_atom": 93, "magnetic_order": "none"}, "run_times": {"this_property": ["Our DFT code, r²SCAN single point with Bader charges (12 atoms, 200 k-points): 13 s on 4 vCPUs (AMD EPYC)."]}}